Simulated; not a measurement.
{"formula": "La16Al13", "space_group": "P-62m", "property": "surface energy and work function", "of": {"face": "(1 0 -1 0)", "termination": "Al, with 2 La at 0.26 Å beneath it as cut"}, "method": {"name": "r²SCAN on a slab", "program": "dft", "known_error": "In our r²SCAN tests on four faces of Fe and Ni, work functions were 0.25 to 1.0 eV too low, and Fe's mean surface energy matched measurement; other magnets' are untested."}, "notes": ["The slab was started in the crystal's magnetic order, and no other was tried at the face.", "The surface stress is rough: in our test on one face of a metal, it went from 0.8 to 1.9 N/m with the mesh and the thickness.", "The cut breaks 19.4 La–Al (3.22 to 3.43 Å) and 7.8 La–La (3.44 to 3.69 Å) bonds per nm², for the two new faces together.", "The slab is bare and stoichiometric. A learned potential (PET-OMat) chose its cut and starting positions, from which r²SCAN relaxed it. A reconstruction may have been missed, and no other thickness was tried."], "caution": "The crystal's structure or ground state is in some doubt; see the notes after the results.", "structure": {"cell": {"a": 9.184, "c": 11.231}, "sites": [["La", "3f", 0.263, 0, 0], ["La", "3g", 0.7712, 0, 0.5], ["La", "4h", "1/3", "2/3", 0.3364], ["La", "6i", 0.6116, 0, 0.1643], ["Al", "2c", "1/3", "2/3", 0], ["Al", "2e", 0, 0, 0.2371], ["Al", "3g", 0.4206, 0, 0.5], ["Al", "6i", 0.2849, 0, 0.2907]], "relaxed_in": "r²SCAN", "starting_structure": "a measured one from the Crystallography Open Database", "slab": {"atoms": 58, "thickness_A": 15.9, "surface_cell": {"a": 9.18, "b": 11.23, "gamma": 90.0}}}, "values": {"surface_energy_J_per_m2": 0.95, "work_function_eV": 3.25, "tensile_surface_stress_averaged_over_directions_N_per_m": 1.0, "outer_atoms_move_out_from_slab_middle_A": {"Al": -0.19}}, "ground_state": {"method": "r²SCAN", "program": "dft", "energy_above_hull_meV_per_atom": 5, "magnetic_order": "ferrimagnetic", "kind_of_order_is_decided_in_this_method": false}, "notes_on_the_results": {"notes": ["The remaining notes are on the crystal's structure and ground state.", "The magnetic order is undecided, since the lowest states are too close to rank with confidence. DFT often gives a metal weak moments that the real one lacks, so this one's may not be real."]}, "run_times": {"this_property": ["The learned potential PET-OMat, first guess at the structure, which DFT may not use (29 atoms): 8 s on 4 vCPUs (AMD EPYC).", "The learned potential PET-OMat, screening and relaxations of candidate slabs, 4 runs: from 37 s (at most 96 atoms, 1 face) to 2.5 min (at most 96 atoms, 8 faces) on 16 vCPUs, summing to 5.8 min.", "r²SCAN relaxation in a fixed cell, 4 runs (spin-polarised, cell with vacuum): from 2.0 min (29 atoms, 16 k-points, 7 steps) to 16 min (58 atoms, 12 k-points, 5 steps) on 16 vCPUs (AMD EPYC), summing to 41 min.", "r²SCAN single point, 7 runs (spin-polarised): from 1.7 min (29 atoms, 36 k-points, cell with vacuum) to 17 min (58 atoms, 24 k-points, cell with vacuum) on 16 vCPUs (AMD EPYC), summing to 69 min.", "Together these used 31 vCPU-hours.", "These runs were for 4 cuts of its faces together."]}}